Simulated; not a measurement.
{"formula": "CoGe2", "space_group": "Fm-3m", "property": "relaxed structure and formation energy", "method": {"name": "r²SCAN", "program": "dft", "known_error": "On alloys and other crystals with few anions or none in our tests, it missed measured formation enthalpies by 0.05 eV per atom and volumes by 1.5% on average. Its competing phases and elements may have used any of our builds. Put on one zero, their energies agreed within 0.13 meV per atom in nine of ten, but about one magnetic run in fifty ended in another state."}, "notes": ["A learned potential took the relaxation's first steps, and DFT finished it. No distortion of lower symmetry was looked for, except any that an order of spins or orbitals brings, so the crystal may be unstable against one.", "The hull is built from a list of measured and predicted phases of these elements, in the same method. Most of those were relaxed by a learned potential and then loosely by DFT, which in a few left the potential's cell as it was.", "In our tests the cohesive energies of 22 transition metals missed by 0.4 eV per atom on average, and a compound carries its elements' errors in proportion.", "The states at the Fermi level are averaged over about 0.1 eV.", "The formation energy is relative to ferromagnetic fcc Co (lower in r²SCAN than its usual form) and diamond Ge.", "r²SCAN puts the magnetic metals Cr, Fe and Co too low in energy beside many of their compounds, so one that has been made can seem unstable, most of all where that element is among its competing phases. In our tests, the formation energies of CoSb, Co₂P, Zr₂Co, HfCo₂, FeGe, FeSi and Cr₃Si lay about 0.1 to 0.2 eV per atom above measured ones, but those of Pt's alloys with Cr or Fe (CrPt₃, FePt, FePt₃ and Fe₃Pt) lay about as far below."], "structure": {"cell": {"a": 5.601}, "sites": [["Co", "4a", 0, 0, 0], ["Ge", "8c", 0.25, 0.25, 0.25]], "relaxed_in": "r²SCAN", "before_relaxation": {"source": "a calculated one from the Alexandria database", "space_group": "Fm-3m", "cell": {"a": 5.662}, "sites": [["Co", "4a", 0, 0, 0], ["Ge", "8c", 0.25, 0.25, 0.25]]}}, "values": {"formation_energy_eV_per_atom": -0.008, "energy_above_hull_meV_per_atom": 62, "cohesive_energy_eV_per_atom": 4.17, "band_gap_eV": 0.0, "states_at_fermi_level_per_eV_per_atom": 0.42, "unenhanced_sommerfeld_coefficient_mJ_per_K2_per_mol_of_atoms": 0.98, "density_g_per_cm3": 7.72, "volume_Å3_per_atom": 14.64, "magnetic_order": "none", "dimensions_of_bonding": 3, "is_polar": false, "nearest_neighbours_Å": {"Co–Ge": 2.43}, "neighbours": {"Co": "8 Ge at 2.43 Å [cube]", "Ge": "4 Co at 2.43 Å and 6 Ge at 2.80 Å"}, "shortest_distances_of_other_pairs_Å": {"Co–Co": 3.96}, "lowest_mixture_of_other_formulas": [{"formula": "CoGe", "space_group": "Pnma", "share_of_atoms": 0.667, "formation_energy_eV_per_atom": -0.104, "structure_is_by_analogy": true}, {"formula": "Ge", "share_of_atoms": 0.333}], "energy_above_that_mixture_meV_per_atom": 62}, "measured": ["Measured on CoGe2 (phase not stated): band gap 0 eV (metallic, no gap).", "Measured on CoGe2 (face-centered orthorhombic): density 7.5 g/cm³."], "notes_on_the_results": {"notes": ["Another structure of this formula, one from the Materials Project in space group Cmce, lies 2 meV per atom below the crystal, which counts as a tie, and its volume is about 4% smaller.", "The relaxed crystal is itself among the listed phases, one built by analogy with a form of CoSi₂.", "No lower state came from starting with parallel or opposed spins."]}, "run_times": {"relaxation_and_ground_state": ["The learned potential PET-OMat, first guess at the structure, which DFT may not use (3 atoms): 7 s on 4 vCPUs (AMD EPYC).", "r²SCAN single point, 8 runs: from 4 s (3 atoms, 9×9×9 k-mesh, spin-polarised, light settings) to 9 s (6 atoms, 512 k-points, spin-polarised, light settings) on 4 vCPUs (AMD EPYC), summing to 46 s.", "r²SCAN relaxation, 2 runs (3 atoms): 7 s (1,024 k-points, 5 steps) and 8 s (17×17×17 k-mesh, 4 steps) on 4 vCPUs (AMD EPYC).", "r²SCAN single point with band energies (3 atoms, 1,024 k-points, bands at 177 k-points): 7 s on 4 vCPUs (AMD EPYC).", "Together these used 5.0 vCPU-minutes."]}}